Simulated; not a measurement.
{"material": "amorphous Ti₀.₈Hf₀.₂O₂ on monolayer WSe₂", "family": "amorphous insulators on monolayer channels", "design": {"channel": "WSe2", "host": "Ti", "guest": "Hf", "share": 0.2, "nitrogen": 0}, "what": "one cell of amorphous Ti₀.₈Hf₀.₂O₂", "formula": "Hf7Ti28O70", "method": "Quenched from the melt with the learned potential PET-MAD, which also gave the vibrations, and relaxed with its cell in r²SCAN (our DFT code). The gap with vibrations is from one snapshot, so its difference from the gap at rest is noisy. A gap is at Γ. It passes over one filled level for every 20 anions, and up to as many empty ones that are spread over fewer than ten atoms. The number of empty levels that are passed over is 0 in r²SCAN, 0 in HSE06, and in dielectric-dependent PBE0 0 at rest and 1 in the snapshot. So those four gaps may not all end on the same level. With no empty level passed over in each, and the same filled ones, the gaps would be 3.30, 4.51, 4.94 and 4.44 eV. Our DFT code is version 0.2.0, and VASP is version 6.6.1, in our patched build r10. PET-MAD gives forces in two ways, as the gradient of its energy and by a quicker direct prediction, which needn't agree with it. This cell was quenched with the gradient, and the glasses in the method's own check against measurements with the direct forces. The optical permittivity is from r²SCAN in VASP.", "check_against_measurements": {"summary": "This method failed its check, against 20 barriers for holes by photoemission on MoS₂ and WS₂ of one or more layers. A change of insulator was 1.31 eV off (root mean square), where 0.5 was allowed and predicting no change gives 1.28. The values were 1.0 eV off, and the worst, one each of TiO₂ and ZnO, 2.5 eV. Three changes of channel on silica were 0.95 eV off, against 0.57. Six conduction edges by internal photoemission were from 0.4 eV too low to 1.4 eV too high. These figures are from before hydrogen was tethered to the anions in the melt. The channel's gap, which the barrier for electrons subtracts, is unchecked, as are the density, the permittivity and the bonds.", "properties": {}}, "caveats": ["By our own rule, a cell is partly crystallised if its cations' strongest Bragg peak is over half a perfect crystal's. Glassy ones have 0.15 to 0.4 of it, and some lie between.", "The hybrid's gaps of these glasses can miss those of real films by about 2 eV either way. Silica's is 9.9 eV against a measured 8.9 (Afanas'ev and Stesmans, 2000)."], "quench_ps": 13.8, "partly_crystallised": false, "density_g_cm3": 4.513, "optical_permittivity_zz": 4.643, "gap_ev": {"r2scan": 3.3, "hse06": 4.515, "dielectric_dependent_pbe0": 4.945, "dielectric_dependent_pbe0_with_vibrations": 4.583}, "cations": {"Hf": {"anions_around": 6.571, "median_bond_angstrom": 2.115}, "Ti": {"anions_around": 5.393, "median_bond_angstrom": 1.933}}, "largest_force_left_ev_angstrom": 0.039, "structure_from_learned_potential": {"lattice_angstrom": [[11.063, 0.0, 0.0], [0.0, 11.063, 0.0], [0.0, 0.0, 11.063]], "sites_fractional": [["O", 0.0916, 0.6141, 0.3113], ["O", 0.9374, 0.116, 0.9276], ["O", 0.2816, 0.4399, 0.6832], ["O", 0.7075, 0.2027, 0.9655], ["O", 0.4742, 0.3849, 0.5415], ["O", 0.0542, 0.1453, 0.1487], ["O", 0.3586, 0.3749, 0.94], ["Ti", 0.875, 0.8372, 0.4751], ["Ti", 0.8849, 0.3309, 0.4333], ["O", 0.5093, 0.78, 0.9013], ["Ti", 0.765, 0.0587, 0.9294], ["O", 0.7578, 0.4229, 0.5672], ["O", 0.142, 0.7042, 0.1215], ["Ti", 0.8423, 0.6003, 0.0559], ["Ti", 0.3928, 0.4662, 0.3704], ["O", 0.9893, 0.2033, 0.3906], ["Ti", 0.2572, 0.469, 0.8515], ["O", 0.6097, 0.42, 0.9073], ["O", 0.8232, 0.9966, 0.0819], ["O", 0.0042, 0.863, 0.7584], ["Ti", 0.1043, 0.7943, 0.2632], ["Ti", 0.9978, 0.0254, 0.0633], ["Ti", 0.8816, 0.9723, 0.7004], ["O", 0.1733, 0.5887, 0.919], ["O", 0.3313, 0.5564, 0.2415], ["O", 0.3642, 0.8906, 0.4625], ["Ti", 0.7435, 0.5845, 0.5983], ["O", 0.8732, 0.2227, 0.5638], ["O", 0.6086, 0.5582, 0.7119], ["O", 0.1843, 0.0064, 0.6138], ["Hf", 0.4546, 0.1765, 0.1942], ["O", 0.9891, 0.8987, 0.1978], ["O", 0.1024, 0.9222, 0.9781], ["O", 0.035, 0.7963, 0.428], ["Ti", 0.0466, 0.1282, 0.541], ["O", 0.1411, 0.5865, 0.5729], ["Hf", 0.1626, 0.9753, 0.7981], ["O", 0.4199, 0.7351, 0.6418], ["O", 0.5051, 0.7845, 0.3322], ["Hf", 0.1325, 0.2495, 0.275], ["O", 0.8588, 0.7034, 0.1823], ["O", 0.1922, 0.131, 0.8927], ["O", 0.6338, 0.1873, 0.5456], ["Ti", 0.2601, 0.2478, 0.0003], ["Ti", 0.558, 0.2742, 0.9406], ["Ti", 0.4601, 0.651, 0.2028], ["Hf", 0.5383, 0.0489, 0.7273], ["O", 0.7531, 0.0879, 0.7431], ["O", 0.226, 0.7981, 0.8339], ["O", 0.2796, 0.1835, 0.1725], ["Ti", 0.6462, 0.4106, 0.2286], ["O", 0.7563, 0.3434, 0.33], ["Ti", 0.5151, 0.7995, 0.5134], ["Ti", 0.0243, 0.2389, 0.8156], ["O", 0.4802, 0.3073, 0.3289], ["O", 0.7992, 0.8978, 0.8485], ["O", 0.4199, 0.1774, 0.0016], ["O", 0.7789, 0.8832, 0.3495], ["O", 0.7365, 0.4952, 0.1248], ["O", 0.6226, 0.6774, 0.5193], ["O", 0.8527, 0.6183, 0.716], ["O", 0.188, 0.373, 0.1263], ["Ti", 0.3849, 0.7891, 0.7933], ["Hf", 0.5759, 0.5933, 0.8987], ["O", 0.8866, 0.3133, 0.7899], ["O", 0.4225, 0.0864, 0.3634], ["O", 0.9956, 0.4461, 0.4913], ["O", 0.3785, 0.9581, 0.7761], ["O", 0.9587, 0.7129, 0.949], ["O", 0.8609, 0.6589, 0.4805], ["Hf", 0.7418, 0.2733, 0.6804], ["Ti", 0.5388, 0.8904, 0.0374], ["O", 0.2369, 0.3765, 0.4134], ["O", 0.7458, 0.6574, 0.9222], ["O", 0.0127, 0.3921, 0.2698], ["O", 0.1018, 0.2745, 0.634], ["O", 0.5745, 0.9251, 0.5992], ["O", 0.6651, 0.8266, 0.1055], ["Ti", 0.4946, 0.2291, 0.4875], ["O", 0.1844, 0.1272, 0.4231], ["O", 0.937, 0.9929, 0.532], ["Ti", 0.8115, 0.8593, 0.1917], ["O", 0.511, 0.5909, 0.0667], ["Ti", 0.0276, 0.6186, 0.4635], ["O", 0.2373, 0.8838, 0.2703], ["O", 0.4127, 0.8063, 0.13], ["O", 0.3806, 0.5868, 0.4735], ["O", 0.0147, 0.0906, 0.7214], ["O", 0.9748, 0.5059, 0.0592], ["Ti", 0.4051, 0.9081, 0.2836], ["Ti", 0.0905, 0.4984, 0.1717], ["Ti", 0.16, 0.4155, 0.5587], ["Ti", 0.3041, 0.0375, 0.503], ["O", 0.8101, 0.836, 0.6286], ["Hf", 0.4395, 0.5406, 0.6385], ["O", 0.3966, 0.5905, 0.8183], ["O", 0.1365, 0.3469, 0.8829], ["O", 0.4061, 0.1304, 0.6006], ["O", 0.5897, 0.0033, 0.9112], ["O", 0.5674, 0.2275, 0.7723], ["Ti", 0.1205, 0.7387, 0.9652], ["O", 0.5729, 0.3014, 0.1235], ["Ti", 0.867, 0.7498, 0.8145], ["O", 0.5496, 0.5307, 0.3012], ["O", 0.5055, 0.0041, 0.1669]]}, "structure_after_r2scan": {"lattice_angstrom": [[11.132, -0.302, -0.079], [-0.302, 11.065, 0.103], [-0.079, 0.103, 11.091]], "sites_fractional": [["O", 0.0785, 0.6099, 0.3119], ["O", 0.9469, 0.1117, 0.9212], ["O", 0.2781, 0.4474, 0.6806], ["O", 0.7316, 0.2074, 0.9636], ["O", 0.4741, 0.3911, 0.5474], ["O", 0.06, 0.1401, 0.1442], ["O", 0.3476, 0.3933, 0.9479], ["Ti", 0.8771, 0.8372, 0.474], ["Ti", 0.9001, 0.3187, 0.4121], ["O", 0.5088, 0.7822, 0.9041], ["Ti", 0.7673, 0.0585, 0.9264], ["O", 0.7396, 0.434, 0.5891], ["O", 0.1396, 0.6954, 0.1209], ["Ti", 0.8379, 0.5971, 0.0615], ["Ti", 0.3901, 0.4683, 0.3718], ["O", 0.9974, 0.1871, 0.386], ["Ti", 0.2519, 0.4779, 0.848], ["O", 0.6011, 0.4209, 0.9229], ["O", 0.8283, 0.9924, 0.0768], ["O", 0.0014, 0.8623, 0.7613], ["Ti", 0.0976, 0.7873, 0.2592], ["Ti", 0.0023, 0.0197, 0.0585], ["Ti", 0.8791, 0.9686, 0.6998], ["O", 0.1641, 0.5922, 0.9089], ["O", 0.3298, 0.5581, 0.2441], ["O", 0.3585, 0.8817, 0.4605], ["Ti", 0.7356, 0.5923, 0.6075], ["O", 0.8703, 0.2295, 0.5512], ["O", 0.6049, 0.5698, 0.7265], ["O", 0.187, 0.0057, 0.6112], ["Hf", 0.4543, 0.1746, 0.192], ["O", 0.9905, 0.8937, 0.1912], ["O", 0.1062, 0.9212, 0.9766], ["O", 0.0316, 0.7947, 0.4229], ["Ti", 0.0602, 0.1233, 0.5384], ["O", 0.1344, 0.591, 0.5714], ["Hf", 0.1628, 0.9778, 0.7971], ["O", 0.4137, 0.7393, 0.6424], ["O", 0.5053, 0.7893, 0.3339], ["Hf", 0.1364, 0.2471, 0.271], ["O", 0.8547, 0.7016, 0.1849], ["O", 0.2017, 0.1329, 0.8863], ["O", 0.6299, 0.1859, 0.554], ["Ti", 0.2626, 0.2559, 0.997], ["Ti", 0.5792, 0.2659, 0.9457], ["Ti", 0.4626, 0.6528, 0.2061], ["Hf", 0.5497, 0.0565, 0.7148], ["O", 0.7566, 0.0845, 0.7394], ["O", 0.229, 0.8065, 0.8365], ["O", 0.2829, 0.1974, 0.1671], ["Ti", 0.6419, 0.4066, 0.2418], ["O", 0.7526, 0.346, 0.3435], ["Ti", 0.5107, 0.8017, 0.5113], ["Ti", 0.0286, 0.233, 0.8125], ["O", 0.4775, 0.3052, 0.3316], ["O", 0.7989, 0.8966, 0.8467], ["O", 0.4262, 0.1923, 0.9991], ["O", 0.7835, 0.8823, 0.3473], ["O", 0.7298, 0.4953, 0.1365], ["O", 0.6017, 0.669, 0.5282], ["O", 0.8506, 0.6214, 0.7252], ["O", 0.1803, 0.3786, 0.1264], ["Ti", 0.3856, 0.7947, 0.793], ["Hf", 0.5693, 0.5942, 0.9061], ["O", 0.9001, 0.3124, 0.7821], ["O", 0.4168, 0.0722, 0.3514], ["O", 0.9923, 0.4425, 0.4883], ["O", 0.3937, 0.9607, 0.7707], ["O", 0.9583, 0.7129, 0.9558], ["O", 0.8544, 0.6585, 0.4864], ["Hf", 0.7544, 0.2756, 0.6751], ["Ti", 0.5379, 0.8901, 0.0391], ["O", 0.2326, 0.3765, 0.4105], ["O", 0.7421, 0.6586, 0.9326], ["O", 0.0095, 0.3785, 0.2708], ["O", 0.1067, 0.2728, 0.6231], ["O", 0.577, 0.9289, 0.5902], ["O", 0.6585, 0.8259, 0.1146], ["Ti", 0.4965, 0.2421, 0.4938], ["O", 0.194, 0.1255, 0.4187], ["O", 0.9414, 0.9903, 0.5318], ["Ti", 0.8112, 0.8564, 0.1903], ["O", 0.5067, 0.5905, 0.073], ["Ti", 0.018, 0.6171, 0.4652], ["O", 0.2334, 0.8785, 0.2653], ["O", 0.4099, 0.8022, 0.1297], ["O", 0.3713, 0.5843, 0.4745], ["O", 0.0198, 0.0873, 0.7159], ["O", 0.9668, 0.5025, 0.0643], ["Ti", 0.4007, 0.9047, 0.2802], ["Ti", 0.0861, 0.4973, 0.1717], ["Ti", 0.1598, 0.4217, 0.5528], ["Ti", 0.3064, 0.0301, 0.4958], ["O", 0.8044, 0.8342, 0.625], ["Hf", 0.4424, 0.5509, 0.6397], ["O", 0.3943, 0.5941, 0.8192], ["O", 0.1374, 0.3443, 0.8823], ["O", 0.4091, 0.1284, 0.5926], ["O", 0.5976, 0.0088, 0.9145], ["O", 0.5824, 0.2297, 0.7755], ["Ti", 0.1212, 0.7383, 0.9649], ["O", 0.593, 0.2859, 0.1349], ["Ti", 0.8661, 0.7495, 0.8225], ["O", 0.5463, 0.5301, 0.3062], ["O", 0.4982, 0.0049, 0.1577]]}, "run_times": ["r²SCAN and HSE06 on the channel in our DFT code, 2 runs (3 to 12 atoms): 24 to 45 s each on 16 vCPUs (AMD EPYC, Intel Xeon).", "melt and quench of the film with PET-MAD, 16 runs (132 atoms): 1,188 to 2,340 s each on 4 vCPUs (AMD EPYC, Intel Xeon).", "relaxation of the sheet on the film with PET-MAD and D3, 16 runs (168 atoms): 568 to 807 s each on 4 vCPUs (AMD EPYC).", "r²SCAN+rVV10 relaxation of the stack in our DFT code, 16 runs (168 atoms): 85 to 200 s each on 16 vCPUs (AMD EPYC, Intel Xeon).", "melt, quench and vibrations of the glass with PET-MAD, on its energy's gradient, 6 runs (105 atoms): 3,963 to 4,126 s each on 4 vCPUs (AMD EPYC).", "r²SCAN relaxation of the glass in our DFT code, 6 runs (105 atoms): 159 to 551 s each on 16 vCPUs (AMD EPYC, Intel Xeon).", "levels of the glass in our DFT code, once with HSE06 and twice with dielectric-dependent PBE0, 6 runs (105 atoms): 315 to 553 s each on 16 vCPUs (AMD EPYC, Intel Xeon)."]}